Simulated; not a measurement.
{"formula": "Cu2CoO3", "space_group": "Pmmn", "property": "infrared spectrum", "method": {"name": "r²SCAN+U (U = 2.3 eV on Co), from the harmonic vibrations at Γ and the Born charges, with those charges from Berry phases, and with the electronic permittivity in HSE06", "program": "dft", "known_error": "In our tests of r²SCAN on 200 measured infrared and Raman lines of 41 crystals, half of the frequencies were within 1.6% and nine in ten within 7%, soft ones worst, but no intensity was compared with a measurement; none of those tests was on a magnet."}, "notes": ["In our tests HSE06's electronic permittivity was 5% below the measured one in MnO, and 7 to 25% below PBEsol+U's in four oxides.", "By symmetry, the optical modes are 6Ag + 2B1g + 4B2g + 6B3g, seen in Raman spectra alone; 5B1u + 5B2u + 3B3u, seen in infrared spectra alone; and 2Au, seen in neither.", "Only a few kinds of bond are examined in naming a mode's motion, so it may also stretch others.", "The magnetic order has less symmetry than the atoms, and the modes are averaged over its domains, so any splitting that it causes is left out.", "The lines are at their harmonic, transverse frequencies. Stability away from Γ wasn't calculated. Intensities are areas, averaged over directions and for a mole of the formula as it's written. A relative one has the largest as 100, and is null where symmetry forbids the line. Brackets give the direction of the field that is absorbed. Only the main shares of the kinetic energy are given.", "The remaining notes are on the crystal's structure and ground state.", "r²SCAN binds monovalent Cu in oxides too weakly against divalent Cu and the metal, by about 0.1 eV for each Cu atom in our test against measurement. So it makes Cu₂O unstable against CuO and Cu, though the real one is stable.", "A non-collinear magnetic order, of which none was calculated, may be lower.", "r²SCAN+U can choose the wrong magnetic order, or give one to a crystal that really has none."], "caution": "The crystal's structure or ground state is in some doubt; see the notes after the results.", "values": {"infrared_active_lines": 13, "strongest_line_cm-1": 463, "its_intensity_km_per_mol": 1283, "total_intensity_km_per_mol": 2963, "highest_polar_longitudinal_frequency_cm-1": 634, "lines": [{"frequency_cm-1": 83, "symmetry": "Ag", "relative_intensity": null, "raman_active": true, "kinetic_energy": "Co 46%, Cu 42%"}, {"frequency_cm-1": 94, "symmetry": "B2u (∥ b)", "relative_intensity": 0, "raman_active": false, "kinetic_energy": "Cu 85%"}, {"frequency_cm-1": 117, "symmetry": "B3g", "relative_intensity": null, "raman_active": true, "kinetic_energy": "Cu 99%"}, {"frequency_cm-1": 120, "symmetry": "B2g", "relative_intensity": null, "raman_active": true, "kinetic_energy": "Co 58%, Cu 26%, O 16%"}, {"frequency_cm-1": 124, "symmetry": "Au", "relative_intensity": null, "raman_active": false, "kinetic_energy": "Cu 83%, O 17%"}, {"frequency_cm-1": 149, "symmetry": "Ag", "relative_intensity": null, "raman_active": true, "kinetic_energy": "Cu 57%, Co 39%"}, {"frequency_cm-1": 154, "symmetry": "B1u (∥ c)", "relative_intensity": 1, "raman_active": false, "kinetic_energy": "Co 67%, Cu 29%"}, {"frequency_cm-1": 171, "symmetry": "B3g", "relative_intensity": null, "raman_active": true, "kinetic_energy": "Co 72%, O 25%"}, {"frequency_cm-1": 173, "symmetry": "B1u (∥ c)", "relative_intensity": 3, "raman_active": false, "kinetic_energy": "Cu 79%, O 21%"}, {"frequency_cm-1": 200, "symmetry": "B3u (∥ a)", "relative_intensity": 1, "raman_active": false, "kinetic_energy": "Co 65%, Cu 26%"}, {"frequency_cm-1": 211, "symmetry": "B2u (∥ b)", "relative_intensity": 0, "raman_active": false, "kinetic_energy": "Co 55%, Cu 27%, O 19%"}, {"frequency_cm-1": 213, "symmetry": "B3g", "relative_intensity": null, "raman_active": true, "kinetic_energy": "Cu 76%, O 17%"}, {"frequency_cm-1": 213, "symmetry": "B1g", "relative_intensity": null, "raman_active": true, "kinetic_energy": "Cu 90%"}, {"frequency_cm-1": 233, "symmetry": "B2g", "relative_intensity": null, "raman_active": true, "kinetic_energy": "Cu 61%, Co 32%"}, {"frequency_cm-1": 243, "symmetry": "Ag", "relative_intensity": null, "raman_active": true, "kinetic_energy": "Cu 69%, O 28%"}, {"frequency_cm-1": 292, "symmetry": "B2u (∥ b)", "relative_intensity": 8, "raman_active": false, "kinetic_energy": "O 74%, Co 20%", "motion": "stretches Co–O"}, {"frequency_cm-1": 295, "symmetry": "B3g", "relative_intensity": null, "raman_active": true, "kinetic_energy": "O 80%, Co 16%", "motion": "stretches Co–O"}, {"frequency_cm-1": 295, "symmetry": "Ag", "relative_intensity": null, "raman_active": true, "kinetic_energy": "O 88%", "motion": "stretches Co–O"}, {"frequency_cm-1": 318, "symmetry": "B1u (∥ c)", "relative_intensity": 29, "raman_active": false, "kinetic_energy": "O 88%", "motion": "stretches Co–O"}, {"frequency_cm-1": 391, "symmetry": "B1u (∥ c)", "relative_intensity": 15, "raman_active": false, "kinetic_energy": "O 90%", "motion": "stretches Cu–O"}, {"frequency_cm-1": 411, "symmetry": "Ag", "relative_intensity": null, "raman_active": true, "kinetic_energy": "O 80%, Cu 20%"}, {"frequency_cm-1": 459, "symmetry": "B2u (∥ b)", "relative_intensity": 33, "raman_active": false, "kinetic_energy": "O 85%", "motion": "stretches Cu–O and Co–O"}, {"frequency_cm-1": 463, "symmetry": "B3u (∥ a)", "relative_intensity": 100, "raman_active": false, "kinetic_energy": "O 81%", "motion": "stretches Co–O and Cu–O"}, {"frequency_cm-1": 465, "symmetry": "B2g", "relative_intensity": null, "raman_active": true, "kinetic_energy": "O 84%", "motion": "stretches Co–O"}, {"frequency_cm-1": 471, "symmetry": "B3g", "relative_intensity": null, "raman_active": true, "kinetic_energy": "O 94%", "motion": "stretches Co–O and Cu–O"}, {"frequency_cm-1": 494, "symmetry": "Au", "relative_intensity": null, "raman_active": false, "kinetic_energy": "O 83%, Cu 17%", "motion": "stretches Cu–O"}, {"frequency_cm-1": 507, "symmetry": "Ag", "relative_intensity": null, "raman_active": true, "kinetic_energy": "O 89%", "motion": "stretches Cu–O and Co–O"}, {"frequency_cm-1": 518, "symmetry": "B3u (∥ a)", "relative_intensity": 8, "raman_active": false, "kinetic_energy": "O 90%", "motion": "stretches Cu–O and Co–O"}, {"frequency_cm-1": 534, "symmetry": "B1g", "relative_intensity": null, "raman_active": true, "kinetic_energy": "O 90%", "motion": "stretches Cu–O"}, {"frequency_cm-1": 538, "symmetry": "B2u (∥ b)", "relative_intensity": 28, "raman_active": false, "kinetic_energy": "O 87%", "motion": "stretches Cu–O"}, {"frequency_cm-1": 540, "symmetry": "B1u (∥ c)", "relative_intensity": 3, "raman_active": false, "kinetic_energy": "O 77%, Cu 23%", "motion": "stretches Cu–O"}, {"frequency_cm-1": 553, "symmetry": "B2g", "relative_intensity": null, "raman_active": true, "kinetic_energy": "O 93%", "motion": "stretches Cu–O"}, {"frequency_cm-1": 568, "symmetry": "B3g", "relative_intensity": null, "raman_active": true, "kinetic_energy": "O 83%, Cu 16%", "motion": "stretches Cu–O"}]}, "structure": {"origin_choice": 2, "cell": {"a": 3.939, "b": 9.548, "c": 3.236}, "sites": [["Cu", "4e", 0.25, 0.5845, 0.1773], ["Co", "2a", 0.25, 0.25, 0.3353], ["O", "2b", 0.25, 0.75, 0.5088], ["O", "4e", 0.25, 0.0922, 0.8829]], "relaxed_in": "r²SCAN+U (U = 2.3 eV on Co)", "starting_structure": "a measured one from the Crystallography Open Database"}, "ground_state": {"method": "r²SCAN+U", "program": "dft", "energy_above_hull_meV_per_atom": 43, "magnetic_order": "antiferromagnetic"}, "notes_on_the_results": {"notes": ["The Born charges, as means over directions and each element's atoms, are 1.89 for Cu, 2.31 for Co and −2.03 for O. A line's dipole needn't follow from the mean Born charges, since their principal values run from 1.15 to 2.43 for Cu and from −2.58 to −1.61 for O.", "The remaining notes are on the crystal's structure and ground state.", "The crystal has moments on Cu, which has no U, and in our tests on such compounds the gap in r²SCAN+U was typically a third of HSE06's."]}, "run_times": {"this_property": ["r²SCAN+U finite-difference Γ-point phonons with their ground state (24 atoms, 96 k-points, spin-polarised): 12 min on 16 vCPUs (AMD EPYC).", "r²SCAN+U single point with Berry-phase polarisation, 19 runs (24 atoms, 8×8×8 k-mesh, spin-polarised): 60 s to 6.1 min each on 16 vCPUs, summing to 1.7 h.", "HSE06 single point (24 atoms, 48 k-points, spin-polarised): 10 min on 16 vCPUs (AMD EPYC).", "HSE06 DFPT permittivity and Born charges with their ground state (24 atoms, 48 k-points, further k-points of its own for the field's response, spin-polarised): 14 min on 32 vCPUs (AMD EPYC).", "Together these used 40 vCPU-hours."]}}